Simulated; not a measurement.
{"formula": "Sr4Zr3O10", "space_group": "Pbca", "property": "effective masses", "method": {"name": "r²SCAN without spin–orbit coupling or phonons, as the bare bands' conductivity masses, averaged over each edge's carriers at 300 K", "program": "The DFT code and BoltzTraP2 26.3.1", "known_error": "We have no test on bands as narrow as its holes', whose masses depend strongly on the functional, and whose real carriers often hop as small polarons, while in our tests the electrons' masses of 12 semiconductors were 8% off HSE06's."}, "notes": ["A carrier's mass is the harmonic mean over directions.", "The distance to the next band is the least at one k-point, among the states within 0.1 eV of the edge.", "Coordinates of k are in the reciprocal axes of the conventional cell.", "The remaining notes are on the crystal's structure and ground state.", "The gap in r²SCAN is typically 20 to 30% too narrow, by our tests."], "caution": "The crystal's structure or ground state is in some doubt; see the notes after the results.", "values": {"electron_mass_mₑ": 0.76, "electron_masses_by_direction_mₑ": {"along b": 0.5, "along a": 0.61, "along c": 3.4}, "electron_density_of_states_mass_mₑ": 0.93, "effective_density_of_conduction_states_at_300_K_per_cm3": 2.2e+19, "conduction_bottom_at": "Γ", "distance_to_the_next_conduction_band_eV": 0.0, "hole_mass_mₑ": 7.2, "hole_masses_by_direction_mₑ": {"along a": 4.7, "along b": 6.8, "along c": 19}, "hole_density_of_states_mass_mₑ": 13, "effective_density_of_valence_states_at_300_K_per_cm3": 1.1e+21, "valence_top_at": "near k = (0.45, 0.35, 0)", "distance_to_the_next_valence_band_eV": 0.0}, "structure": {"cell": {"a": 5.817, "b": 5.832, "c": 29.125}, "sites": [["Sr", "8c", 0.0047, 0.0291, 0.4299], ["Sr", "8c", 0.0099, 0.5289, 0.794], ["Zr", "4a", 0, 0, 0], ["Zr", "8c", 0.0014, -0.0013, 0.1417], ["O", "8c", 0.0629, 0.5197, 0.288], ["O", "8c", 0.0717, 0.5177, 0.5704], ["O", "8c", 0.2133, 0.7132, 0.9894], ["O", "8c", 0.2137, 0.7138, 0.1506], ["O", "8c", 0.2149, 0.7146, 0.8689]], "relaxed_in": "r²SCAN", "starting_structure": "a calculated one from the Materials Project"}, "ground_state": {"method": "r²SCAN", "program": "dft", "energy_above_hull_meV_per_atom": 5, "magnetic_order": "none"}, "notes_on_the_results": {"notes": ["The remaining notes are on the crystal's structure and ground state.", "Learned potentials relaxed some other structures of this formula and put them higher, and DFT didn't calculate them, so one may still be lower."]}, "run_times": {"this_property": ["r²SCAN single point with band energies, 7 runs (68 atoms, 18 k-points): from 17 s (bands at 1 k-point) to 5.4 min (bands at 320 k-points) on 16 vCPUs (AMD EPYC), summing to 17 min.", "BoltzTraP2, band interpolation and Boltzmann transport (68 atoms, 40 bands, 371 irreducible k-points): 15 s on 4 vCPUs (AMD EPYC).", "Together these used 4.5 vCPU-hours."]}}